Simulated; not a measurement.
{"formula": "LiInBr4", "space_group": "P-42c", "property": "orbital make-up of the electronic states", "method": {"name": "r²SCAN+rVV10, with Löwdin's projections of the states", "program": "our DFT code", "known_error": "In our tests on 61 crystals, our DFT code and VASP agreed within 0.05 eV on a centre and 1 point on a share nine times in ten, but another choice of orbitals often changes a share by 10 to 60% of itself, and typically moves a centre by 0.1 eV, or by 0.3 for an early metal's d and 0.7 for a metal's p."}, "notes": ["Our DFT code projects the states on free atoms' orbitals, made orthogonal by Löwdin's method, and our own script averages over energy, so counts and shares are approximate.", "A shell's centre is the mean energy of the middle 80% of its filled states, over all its element's atoms, and its marks are the means around their 10% and 90% points. Its count includes its share of the bonds, so a formally empty shell has one too.", "Energies are from the valence-band top, and states are counted down to −17 eV. A shell may have gaps between its marks, so its centre is a mean and needn't be a level. Weight in a distant band can pull a mark far out, and the centre too.", "The shares of the highest filled and the lowest empty state are means over any states that are degenerate with them. Those within 0.3 eV can differ, since a flatter band nearby can outweigh that state.", "The rest of the states lies in shells that aren't named, such as most elements' outer s, or in no orbital, as between the atoms. Most metals' empty p shells aren't projected on, so their neighbours' counts and shares take in part of that weight.", "These states are calculated without spin–orbit coupling, which would split Br 4p and In 5p.", "The remaining notes are on the crystal's structure and ground state.", "The gap of a halide in r²SCAN+rVV10 is typically 25 to 35% too narrow, by our tests."], "structure": {"cell": {"a": 5.735, "c": 11.373}, "sites": [["Li", "2e", 0, 0, 0], ["In", "2b", 0.5, 0, 0.25], ["Br", "8n", 0.2622, 0.252, 0.6224]], "relaxed_in": "r²SCAN+rVV10", "starting_structure": "a calculated one, made by putting other elements into a structure from the Materials Project or the Crystallography Open Database and relaxing it with the learned potential PET-OMat"}, "values": {"filled_shells": {"In 5s": {"electrons_per_atom": 0.9, "centre_eV": -5.48, "lower_mark_eV": -13.8, "upper_mark_eV": -4.4}, "In 5p": {"electrons_per_atom": 1.4, "centre_eV": null, "lower_mark_eV": null, "upper_mark_eV": -1.5}, "Br 4p": {"electrons_per_atom": 5.4, "centre_eV": -1.17, "lower_mark_eV": -2.8, "upper_mark_eV": -0.2}}, "shares_within_0.3_eV_of_the_valence_band_top_percent": {"Br 4p": 99, "the rest": 1}, "shares_within_0.3_eV_of_the_conduction_band_bottom_percent": {"In 5s": 41, "Br 4p": 36, "In 5p": 1, "the rest": 22}, "shares_of_the_highest_filled_state_percent": {"Br 4p": 99, "the rest": 1}, "shares_of_the_lowest_empty_state_percent": {"In 5s": 39, "Br 4p": 33, "the rest": 28}}, "ground_state": {"method": "r²SCAN+rVV10", "program": "our DFT code", "energy_above_hull_meV_per_atom": 45, "magnetic_order": "none"}, "notes_on_the_results": {"notes": ["Part of In 5p lies far down, among the s bands, which pull its lower mark down to −13.9 eV, and can pull its centre too, which comes out at −5.24 eV, so neither is given as a value."]}, "run_times": {"this_property": ["Our DFT code, r²SCAN+rVV10 single point with density of states (12 atoms, 75 k-points, 500-point k-mesh for the density of states): 31 s on 16 vCPUs (Intel Xeon)."]}}